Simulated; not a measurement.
{"formula": "YbAmO4", "space_group": "R-3m", "property": "electric field gradients and quadrupole couplings", "method": {"name": "r²SCAN", "program": "dft", "known_error": "In our tests on 74 crystals, none a known magnet or with a U, 83 quadrupole couplings lay typically 10% from the measured ones, but small ones can be far off, and in four salts with nearly degenerate d orbitals Fe's Mössbauer splittings were mostly 1.6 to 3 times too large."}, "notes": ["The gradients are for atoms at rest. Vzz is the tensor's principal value of largest size. A coupling is the size of eQVzz/h, for the isotope's tabulated quadrupole moment Q (Stone, IAEA, INDC(NDS)-0833, 2021). A site's number counts its element's sites in the structure's order.", "Spin–orbit coupling is left out, which can move the gradients at and beside Yb and Am. In our tests it moved some heavy elements' by next to nothing, and Bi's in Bi₂Se₃ by over half.", "The gradients are those of the magnetic state, whose order, uneven filling of the orbitals or slight distortion can give a site a gradient or an asymmetry that the structure's symmetry forbids. Where it makes a site's atoms differ, the largest is given. An NQR line leaves out the hyperfine field of that order, which would split it.", "The remaining notes are on the crystal's structure and ground state.", "Nearly all the compounds of Am from which the hull is built are copies of like elements' compounds, so a missing competing phase is likelier than usual.", "r²SCAN binds trivalent Yb too weakly, by about 0.6 eV for each Yb atom beyond its usual error, and divalent YbCl₂ by 0.4, in our tests against measurement. It also puts Yb's filled 4f levels too high, which narrows the gap of a compound of divalent Yb or closes it.", "A partly filled 5f shell has several states in r²SCAN, and a calculation can end in one that is up to 0.1 eV per atom above the lowest, with another gap and another ranking of the magnetic orders. In our tests against measurement, r²SCAN bound trivalent americium too weakly, by about 0.8 eV for each Am atom, and tetravalent by 0.4. So it can make americium divalent where it really isn't.", "The ground state's moments on americium are the spins alone, without the orbital moments that spin–orbit coupling brings. In trivalent americium, the usual kind, the orbital moment cancels the spin, so americium may really have no moment.", "r²SCAN can give a metal moments that are too large, or that the real one lacks, and can choose the wrong order."], "caution": "The crystal's structure or ground state is in some doubt; see the notes after the results.", "values": {"sites": {"Yb": {"Vzz_1e21_V_per_m2": null}, "Am": {"Vzz_1e21_V_per_m2": null}, "O1": {"Vzz_1e21_V_per_m2": -2.23, "asymmetry": 0.0, "Vzz_axis": "along c (towards a neighbouring Yb)", "isotope": "17O", "quadrupole_coupling_size_MHz": 1.38, "highest_NQR_line_MHz": 0.414}, "O2": {"Vzz_1e21_V_per_m2": 3.46, "asymmetry": 0.0, "Vzz_axis": "along c (towards a neighbouring Am)", "isotope": "17O", "quadrupole_coupling_size_MHz": 2.14, "highest_NQR_line_MHz": 0.642}}}, "structure": {"cell": {"a": 3.789, "c": 17.837}, "sites": [["Yb", "3a", 0, 0, 0], ["Am", "3b", 0, 0, 0.5], ["O", "6c", 0, 0, 0.1299], ["O", "6c", 0, 0, 0.3793]], "relaxed_in": "r²SCAN", "starting_structure": "a guess, made by putting other elements into another crystal's structure, with its cell estimated from like compounds, by learned potentials and a fit to DFT's volumes"}, "ground_state": {"method": "r²SCAN", "program": "dft", "energy_above_hull_meV_per_atom": 0, "magnetic_order": "ferrimagnetic"}, "notes_on_the_results": {"notes": ["In 10²¹ V/m², Vzz comes out as −1.23 (asymmetry 0.00) at Yb and −6.07 (asymmetry 0.00) at Am. That isn't given as a value, since the f shell may be partly filled, and this calculation can't be relied on for which of its orbitals are filled.", "By Löwdin's projections, O1's p orbital along the axis of Vzz holds 1.64 electrons, and the two across it 1.55 each on average; O2's p orbital along the axis of Vzz holds 1.52 electrons, and the two across it 1.65 each on average. These counts move charge from anions to cations, so they compare only between sites with like neighbours, and to about 0.03 electron. In our tests an imbalance of under 0.2 electron followed the gradient poorly.", "The remaining notes are on the crystal's structure and ground state.", "Two compounds that might be among its lowest competing phases, Yb₅Am₅O₁₉ (structure by analogy, space group P1, with 29 atoms in its primitive cell) and Yb₅Am₅O₁₉ (structure by analogy, space group Cm, with 29 atoms in its primitive cell), went uncalculated, so the energy above the hull may be too low.", "r²SCAN puts the filled 5f levels of americium too high and the empty ones too low, which can close a gap, and then makes its magnetic order unreliable. Such salts are usually insulators, so the real crystal may well have a gap."]}, "run_times": {"this_property": ["r²SCAN single point with electric field gradients, 3 runs (6 atoms, spin-polarised): from 99 s (2,916 k-points) to 4.1 min (5,324 k-points) on 16 vCPUs (Intel Xeon), summing to 9.5 min.", "r²SCAN single point (6 atoms, 1,323 k-points, spin-polarised): 1.9 min on 4 vCPUs (Intel Xeon).", "Together these used 2.7 vCPU-hours."]}}